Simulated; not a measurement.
{"series": "Knocking atoms off hydroxylated monoclinic HfO₂(001), with 7.6 bridging OH per nm², then modified (OH replaced by Cl: 1 in the cell, or 0.9 per nm²), along the normal", "what_changes": "the kicked atoms", "about": "These values are gathered from the members' own records, and the series may have further members that aren't given here. A pair of members is compared in the methods that have both. The methods disagree on it if two put it in opposite orders, each by more than any stated margin, and it's otherwise too close to tell if one is within that margin. Signs are counted likewise. A percentage is null where the mean size is within the margin. Agreement between methods doesn't show that they're right.", "quantities": [{"quantity": "the least kick that takes it off, in eV", "methods_and_checks": ["Molecular dynamics in r²SCAN in VASP, on few k-points, with each threshold found to within 3%. Where surfaces are compared, each has one site, chosen for its few bonds to the host, and beside a foreign atom if any is. It needn't be the easiest site. A group's atoms all get the same velocity, and the threshold for a recoil of just one of them could be quite different. A sample was searched again in other functionals. Three thresholds in r²SCAN were checked against electron-beam damage. A threshold's largest part is the energy to free an atom, which was checked by 24 elements' cohesive energies, without zero-point or spin–orbit terms. In r²SCAN those are a mean of 0.36 eV (6%) off, and the differences between elements 0.51 eV (25%), of which 94% have the right sign. The three thresholds meet the marks that were set beforehand, and those differences miss theirs, of 20%. Neither check has a surface of this sort, so it's unchecked."], "members": [{"member": "Cl from atom 117, with 2 bonds to Hf", "note": "Its own record lists doubts.", "r²SCAN": 6.46}, {"member": "HfCl from atom 98, with 6 bonds to Hf and O", "note": "HfClO(OH) leaves. Its own record lists doubts.", "r²SCAN": 17.9}]}, {"quantity": "the frozen removal energy, in eV", "methods_and_checks": ["In VASP, on few k-points. The energy to take the kicked atoms far away with every atom frozen, theirs and the slab's, as single points on the r²SCAN structure. The slab and the free atoms are each neutral, and each the lowest that a few starting spins led to. The other methods start from r²SCAN's electronic states, and only rVV10 has long-range dispersion. Nothing relaxes, so it's more than a desorption energy. It can't be measured."], "members": [{"member": "Cl from atom 117, with 2 bonds to Hf", "note": "Its own record lists doubts.", "r²SCAN": 5.33, "r²SCAN+rVV10": 5.48, "PBEsol": 5.5, "RPBE": 4.77, "HSE06": 5.23}, {"member": "HfCl from atom 98, with 6 bonds to Hf and O", "note": "Its own record lists doubts.", "r²SCAN": 20.12, "r²SCAN+rVV10": 20.57, "PBEsol": 20.14, "RPBE": 17.5, "HSE06": 20.08}], "agreement": {"margin": 0.1, "all methods": {"on_each_member's_sign": {"agree": 2, "disagree": 0}, "on_each_pair's_order": {"agree": 1, "disagree": 0}}, "r²SCAN+rVV10 against r²SCAN": {"on_each_member's_sign": {"agree": 2, "disagree": 0}, "on_each_pair's_order": {"agree": 1, "disagree": 0}, "mean_difference": 0.3, "mean_absolute_difference_as_percent_of_the_mean_size": 2.4, "mean_absolute_difference_in_changes_between_members_as_percent_of_their_mean_size": 2.0}, "PBEsol against r²SCAN": {"on_each_member's_sign": {"agree": 2, "disagree": 0}, "on_each_pair's_order": {"agree": 1, "disagree": 0}, "mean_difference": 0.095, "mean_absolute_difference_as_percent_of_the_mean_size": 0.7, "mean_absolute_difference_in_changes_between_members_as_percent_of_their_mean_size": 1.0}, "RPBE against r²SCAN": {"on_each_member's_sign": {"agree": 2, "disagree": 0}, "on_each_pair's_order": {"agree": 1, "disagree": 0}, "mean_difference": -1.59, "mean_absolute_difference_as_percent_of_the_mean_size": 12.5, "mean_absolute_difference_in_changes_between_members_as_percent_of_their_mean_size": 13.9}, "HSE06 against r²SCAN": {"on_each_member's_sign": {"agree": 2, "disagree": 0}, "on_each_pair's_order": {"agree": 1, "disagree": 0}, "mean_difference": -0.07, "mean_absolute_difference_as_percent_of_the_mean_size": 0.6, "mean_absolute_difference_in_changes_between_members_as_percent_of_their_mean_size": 0.4}}}]}